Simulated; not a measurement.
{"formula": "In2S3", "space_group": "Cm", "property": "band gap", "method": {"name": "HSE06, without phonons or spin–orbit coupling, but for the values that name the coupling", "program": "dft", "known_error": "In our tests on 150 semiconductors to which it gave 1 to 4 eV, HSE06 missed the measured gap by 0.3 eV on average, and was up to about 1 eV too narrow in ionic ones."}, "notes": ["HSE06's band edges were sought on its k-mesh, at points where the ground state's bands lie at or near their edges, and where its own levels pointed to a narrower gap. So a place that symmetry doesn't fix is usually taken from those bands, and is only rough.", "Coordinates of k are in the reciprocal axes of the conventional cell."], "values": {"band_gap_eV": 1.88, "gap_type": "indirect", "valence_top_at": "near k = (0, 0.15, 0)", "conduction_bottom_at": "zone-boundary point k = (0.5, 0.5, 0)", "least_direct_gap_eV": 2.28, "least_direct_gap_at": "zone-boundary point k = (1, 0, −0.5)", "band_gap_with_spin_orbit_eV": 1.88}, "measured": ["Measured on In2S3 (β, I41/amd): band gap 2.1 eV (indirect).", "Measured on In2S3 (β, I41/amd): band gap 2.0 eV (direct).", "Measured on In2S3 (β, I41/amd): smallest direct gap 2.03 eV (300 K, optical).", "Measured on In2S3 (β, tetragonal, spinel type, I41/amd): smallest direct gap 2.03 eV.", "Measured on In2S3 (β, I41/amd): smallest direct gap 2.0 eV (300 K, optical)."], "structure": {"cell": {"a": 6.677, "b": 3.782, "c": 9.303, "beta": 104.37}, "sites": [["In", "2a", 0, 0, 0], ["In", "2a", 0.182, 0, 0.5982], ["S", "2a", 0.3723, 0, 0.1347], ["S", "2a", 0.5312, 0, 0.799], ["S", "2a", 0.8062, 0, 0.4641]], "relaxed_in": "r²SCAN+rVV10", "starting_structure": "a calculated one from the Alexandria database"}, "ground_state": {"method": "r²SCAN+rVV10", "program": "dft", "energy_above_hull_meV_per_atom": 27, "band_gap_eV": 1.37, "magnetic_order": "none"}, "notes_on_the_results": {"notes": ["Spin–orbit coupling doesn't change the gap in r²SCAN on this structure, and so is taken not to change HSE06's.", "The remaining notes are on the crystal's structure and ground state.", "The crystal lies 27 meV per atom above another structure of this formula, a measured one (COD 4000813) in space group I4_1/amd."]}, "run_times": {"this_property": ["HSE06 single point with band energies (5 atoms, 144 k-points, bands at 6 k-points): 21 s on 16 vCPUs (AMD EPYC).", "r²SCAN single point, 2 runs (5 atoms): 5 s (100 k-points) and 17 s (400 k-points) on 4 vCPUs (AMD EPYC).", "r²SCAN single point with band energies, 4 runs (5 atoms, 100 k-points): from 5 s (bands at 5 k-points) to 10 s (bands at 126 k-points) on 4 vCPUs (AMD EPYC), summing to 29 s.", "r²SCAN+SOC single point with band energies (5 atoms, 100 k-points, with a search for the band edges over many further k-points): 13 s on 16 vCPUs (AMD EPYC).", "Together these used 12 vCPU-minutes.", "Of these, the runs added for a study of the band edges with spin–orbit coupling (methods run: r²SCAN, r²SCAN+SOC) used 6.9 vCPU-minutes.", "A calculation may also rest on runs that weren't added for it."]}}